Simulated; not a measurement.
{"formula": "Ta2Ga3Al", "space_group": "C2/m", "property": "Bader charges", "method": {"name": "r²SCAN, with Bader's analysis of the density", "program": "our DFT code", "known_error": "In our tests on over 100 crystals, our DFT code's and VASP's mean charges of an element differed by 0.01 e in the median, and by about 0.3 e at most, in perchlorates, where our DFT code's match a calculation with all the electrons."}, "notes": ["Sites are numbered by element in the order of the structure's list, and are given only where an element's atoms differ by 0.05 e or more.", "A Bader charge is not an oxidation state: in a salt it's usually smaller, and in an alloy it also counts how the atoms share the space.", "Our own script averages the atoms' charges, and gives any maximum of the density on a bond between two like atoms of a non-metal or metalloid to those atoms.", "Electrons between the atoms, as in an electride, count as an atom's unless the density has a maximum there.", "The values leave out spin–orbit coupling."], "values": {"mean_charges_e": {"Ta": 0.06, "Ga": -0.24, "Al": 0.61}, "charges_of_unlike_sites_e": {"Ta1": -0.01, "Ta2": 0.14}, "mean_basin_volumes_Å3": {"Ta": 18.5, "Ga": 17.9, "Al": 11.7}}, "structure": {"cell": {"a": 12.27, "b": 3.787, "c": 10.62, "beta": 124.02}, "sites": [["Ta", "4i", 0.007, 0, 0.3675], ["Ta", "4i", 0.3122, 0, 0.6296], ["Ga", "4i", 0.0677, 0, 0.1419], ["Ga", "4i", 0.26, 0, 0.8595], ["Ga", "4i", 0.4057, 0, 0.1415], ["Al", "4i", 0.3619, 0, 0.398]], "relaxed_in": "r²SCAN", "starting_structure": "a calculated one from the Alexandria database"}, "ground_state": {"method": "r²SCAN", "program": "our DFT code", "energy_above_hull_meV_per_atom": 120, "magnetic_order": "none"}, "run_times": {"this_property": ["Our DFT code, r²SCAN single point with Bader charges (12 atoms, 480 k-points): 37 s on 16 vCPUs (AMD EPYC)."]}}